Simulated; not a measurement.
{"formula": "Nd6Si4S17", "space_group": "P-1", "property": "electric field gradients and quadrupole couplings", "method": {"name": "r²SCAN", "program": "our DFT code", "known_error": "In our tests on 74 crystals, 83 quadrupole couplings of various elements lay typically 10% from the measured ones, and within 25% four times in five, though small ones can be far off."}, "notes": ["The gradients are for atoms at rest. Vzz is the tensor's principal value of largest size. A coupling is the size of eQVzz/h, for the isotope's tabulated quadrupole moment Q (Stone, IAEA, INDC(NDS)-0833, 2021). A site's number counts its element's sites in the structure's order.", "Any hyperfine field from the 4f moments of Nd is left out.", "The remaining notes are on the crystal's structure and ground state.", "Nd is calculated as trivalent, with its 4f electrons held in the core, so their moment and levels are left out. Its PAW file is pslibrary's, regenerated with an added f projector that was set by agreement with VASP.", "The gap in r²SCAN is usually too narrow, but the 4f levels that are left out, above all Pr's and Tb's, can really lie inside a wide gap, and make the real one narrower still."], "caution": "Some of these results are doubtful; see the notes after them.", "structure": {"cell": {"a": 8.988, "b": 9.967, "c": 14.271, "alpha": 82, "beta": 87.27, "gamma": 89.18}, "sites": [["Nd", "2i", 0.0153, 0.2665, 0.4635], ["Nd", "2i", 0.0861, 0.5799, 0.1657], ["Nd", "2i", 0.1054, 0.8848, 0.8154], ["Nd", "2i", 0.3348, 0.9108, 0.3424], ["Nd", "2i", 0.366, 0.5624, 0.6766], ["Nd", "2i", 0.4486, 0.2381, 0.0018], ["Si", "2i", 0.232, 0.9388, 0.0992], ["Si", "2i", 0.2497, 0.0006, 0.5837], ["Si", "2i", 0.2497, 0.5597, 0.9229], ["Si", "2i", 0.278, 0.5565, 0.3931], ["S", "2i", 0.011, 0.8737, 0.1152], ["S", "2i", 0.0158, 0.9942, 0.6219], ["S", "2i", 0.0409, 0.6491, 0.9518], ["S", "2i", 0.0643, 0.6431, 0.72], ["S", "2i", 0.1102, 0.7007, 0.3439], ["S", "2i", 0.1851, 0.4794, 0.5303], ["S", "2i", 0.2494, 0.1144, 0.1682], ["S", "2i", 0.2553, 0.3838, 0.852], ["S", "2i", 0.2986, 0.8078, 0.5417], ["S", "2i", 0.3093, 0.4132, 0.2995], ["S", "2i", 0.3053, 0.1339, 0.4606], ["S", "2i", 0.3204, 0.9824, 0.9569], ["S", "2i", 0.3406, 0.5007, 0.0565], ["S", "2i", 0.3541, 0.032, 0.7069], ["S", "2i", 0.3693, 0.7826, 0.1661], ["S", "2i", 0.3806, 0.7121, 0.8386], ["S", "2i", 0.484, 0.653, 0.3985]], "relaxed_in": "r²SCAN", "starting_structure": "a calculated one from the Materials Project"}, "values": {"sites": {"Nd1": {"Vzz_1e21_V_per_m2": null}, "Nd2": {"Vzz_1e21_V_per_m2": null}, "Nd3": {"Vzz_1e21_V_per_m2": null}, "Nd4": {"Vzz_1e21_V_per_m2": null}, "Nd5": {"Vzz_1e21_V_per_m2": null}, "Nd6": {"Vzz_1e21_V_per_m2": null}, "Si1": {"Vzz_1e21_V_per_m2": -1.2, "asymmetry": 0.12}, "Si2": {"Vzz_1e21_V_per_m2": -1.98, "asymmetry": 0.88}, "Si3": {"Vzz_1e21_V_per_m2": 0.83, "asymmetry": 0.77}, "Si4": {"Vzz_1e21_V_per_m2": 1.52, "asymmetry": 0.32}, "S1": {"Vzz_1e21_V_per_m2": 9.32, "asymmetry": 0.61, "Vzz_axis": "towards a neighbouring Si", "isotope": "33S", "quadrupole_coupling_size_MHz": 15.6, "highest_NQR_line_MHz": 8.29}, "S2": {"Vzz_1e21_V_per_m2": 8.79, "asymmetry": 0.52, "Vzz_axis": "towards a neighbouring Si", "isotope": "33S", "quadrupole_coupling_size_MHz": 14.7, "highest_NQR_line_MHz": 7.7}, "S3": {"Vzz_1e21_V_per_m2": 9.35, "asymmetry": 0.14, "Vzz_axis": "towards a neighbouring Si", "isotope": "33S", "quadrupole_coupling_size_MHz": 15.7, "highest_NQR_line_MHz": 7.87}, "S4": {"Vzz_1e21_V_per_m2": 1.47, "asymmetry": 0.77, "Vzz_axis": "at 75° to its shortest bond (to Nd)", "isotope": "33S", "quadrupole_coupling_size_MHz": 2.47, "highest_NQR_line_MHz": 1.35}, "S5": {"Vzz_1e21_V_per_m2": 7.5, "asymmetry": 0.56, "Vzz_axis": "towards a neighbouring Si", "isotope": "33S", "quadrupole_coupling_size_MHz": 12.6, "highest_NQR_line_MHz": 6.61}, "S6": {"Vzz_1e21_V_per_m2": 9.25, "asymmetry": 0.52, "Vzz_axis": "towards a neighbouring Si", "isotope": "33S", "quadrupole_coupling_size_MHz": 15.5, "highest_NQR_line_MHz": 8.1}, "S7": {"Vzz_1e21_V_per_m2": 6.98, "asymmetry": 0.26, "Vzz_axis": "towards a neighbouring Si", "isotope": "33S", "quadrupole_coupling_size_MHz": 11.7, "highest_NQR_line_MHz": 5.92}, "S8": {"Vzz_1e21_V_per_m2": 8.43, "asymmetry": 0.2, "Vzz_axis": "towards a neighbouring Si", "isotope": "33S", "quadrupole_coupling_size_MHz": 14.1, "highest_NQR_line_MHz": 7.12}, "S9": {"Vzz_1e21_V_per_m2": 7.36, "asymmetry": 0.54, "Vzz_axis": "towards a neighbouring Si", "isotope": "33S", "quadrupole_coupling_size_MHz": 12.3, "highest_NQR_line_MHz": 6.47}, "S10": {"Vzz_1e21_V_per_m2": 8.14, "asymmetry": 0.5, "Vzz_axis": "towards a neighbouring Si", "isotope": "33S", "quadrupole_coupling_size_MHz": 13.7, "highest_NQR_line_MHz": 7.11}, "S11": {"Vzz_1e21_V_per_m2": 9.7, "asymmetry": 0.38, "Vzz_axis": "towards a neighbouring Si", "isotope": "33S", "quadrupole_coupling_size_MHz": 16.3, "highest_NQR_line_MHz": 8.33}, "S12": {"Vzz_1e21_V_per_m2": 8.33, "asymmetry": 0.34, "Vzz_axis": "towards a neighbouring Si", "isotope": "33S", "quadrupole_coupling_size_MHz": 14.0, "highest_NQR_line_MHz": 7.12}, "S13": {"Vzz_1e21_V_per_m2": 8.06, "asymmetry": 0.27, "Vzz_axis": "towards a neighbouring Si", "isotope": "33S", "quadrupole_coupling_size_MHz": 13.5, "highest_NQR_line_MHz": 6.85}, "S14": {"Vzz_1e21_V_per_m2": 9.38, "asymmetry": 0.67, "Vzz_axis": "towards a neighbouring Si", "isotope": "33S", "quadrupole_coupling_size_MHz": 15.7, "highest_NQR_line_MHz": 8.44}, "S15": {"Vzz_1e21_V_per_m2": 7.45, "asymmetry": 0.32, "Vzz_axis": "towards a neighbouring Si", "isotope": "33S", "quadrupole_coupling_size_MHz": 12.5, "highest_NQR_line_MHz": 6.36}, "S16": {"Vzz_1e21_V_per_m2": 8.58, "asymmetry": 0.39, "Vzz_axis": "towards a neighbouring Si", "isotope": "33S", "quadrupole_coupling_size_MHz": 14.4, "highest_NQR_line_MHz": 7.38}, "S17": {"Vzz_1e21_V_per_m2": 8.96, "asymmetry": 0.7, "Vzz_axis": "towards a neighbouring Si", "isotope": "33S", "quadrupole_coupling_size_MHz": 15.0, "highest_NQR_line_MHz": 8.1}}}, "ground_state": {"method": "r²SCAN", "program": "our DFT code", "energy_above_hull_meV_per_atom": 9, "magnetic_order_without_4f_moments": "none"}, "notes_on_the_results": {"notes": ["In 10²¹ V/m², Vzz comes out as +8.67 (asymmetry 0.45) at Nd1, +4.94 (asymmetry 0.65) at Nd2, −8.22 (asymmetry 0.07) at Nd3, +7.22 (asymmetry 0.36) at Nd4, +13.7 (asymmetry 0.71) at Nd5 and −8.07 (asymmetry 0.97) at Nd6. That isn't given as a value, since the 4f electrons are frozen as a round shell, which leaves out their own gradient.", "By Löwdin's projections, S11's p orbital along the axis of Vzz holds 1.37 electrons, and the two across it 1.67 each on average; S14's p orbital along the axis of Vzz holds 1.38 electrons, and the two across it 1.68 each on average; S3's p orbital along the axis of Vzz holds 1.38 electrons, and the two across it 1.65 each on average. These counts move charge from anions to cations, so they compare only between sites with like neighbours, and to about 0.03 electron. In our tests such counts followed large changes of a gradient, but not always those of about 10%.", "Where the asymmetry is near 1, Vzz's sign and axis say little."]}, "run_times": {"this_property": ["Our DFT code, r²SCAN single point with electric field gradients (54 atoms, 36 k-points): 34 s on 16 vCPUs (AMD EPYC).", "Our DFT code, r²SCAN single point (54 atoms, 36 k-points): 79 s on 16 vCPUs (AMD EPYC).", "Together these used 30 vCPU-minutes."]}}